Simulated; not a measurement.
{"formula": "LaFeCoGe2", "space_group": "I-4m2", "property": "orbital make-up of the electronic states", "method": {"name": "r²SCAN, with Löwdin's projections of the states", "program": "our DFT code", "known_error": "In our tests on 61 crystals, our DFT code and VASP agreed within 0.05 eV on a centre and 1 point on a share nine times in ten, but another choice of orbitals often changes a share by 10 to 60% of itself, and typically moves a centre by 0.1 eV, or by 0.3 for an early metal's d and 0.7 for a metal's p."}, "notes": ["Our DFT code projects the states on free atoms' orbitals, made orthogonal by Löwdin's method, and our own script averages over energy, so counts and shares are approximate.", "A shell's centre is the mean energy of the middle 80% of its filled states, over all its element's atoms, and its marks are the means around their 10% and 90% points. Its count includes its share of the bonds, so a formally empty shell has one too.", "Energies are from the Fermi level, and states are counted down to −12 eV, or −17 for La 5d, Ge 4s and Ge 4p. A shell may have gaps between its marks, so its centre is a mean and needn't be a level. Weight in a distant band can pull a mark far out, and the centre too.", "Densities of states are of both spins, and are converged to about 5%, except beside narrow peaks and in dips. Those at the Fermi level are averaged over about 0.1 eV, so beside a steep edge they take in its tail.", "The rest of the states lies in shells that aren't named, such as most elements' outer s, or in no orbital, as between the atoms. Most metals' empty p shells aren't projected on, so their neighbours' counts and shares take in part of that weight.", "The d shell of La is wide enough to take in part of the neighbours' states, so its weight in the filled states and at the Fermi level can be too high.", "The f shell of La is empty in the free atom, so its count is mixed in from other states, and its weight in the filled states and at the Fermi level depends much on the projection.", "The remaining notes are on the crystal's structure and ground state.", "r²SCAN puts the magnetic metals Cr, Fe and Co too low in energy beside many of their compounds, so one that has been made can seem unstable, most of all where that element is among its competing phases.", "r²SCAN can give a metal moments that are too large, or that the real one lacks, and can choose the wrong order."], "caution": "The crystal's structure or ground state is in some doubt; see the notes after the results.", "values": {"filled_shells": {"La 5d": {"electrons_per_atom": 2.2, "centre_eV": -2.76, "lower_mark_eV": -8.3, "upper_mark_eV": -0.6}, "La 4f": {"electrons_per_atom": 0.2, "centre_eV": -1.87, "lower_mark_eV": -5.3, "upper_mark_eV": -0.3}, "Fe 3d": {"electrons_per_atom": 6.7, "centre_eV": -2.63, "lower_mark_eV": -4.2, "upper_mark_eV": -0.6}, "Co 3d": {"electrons_per_atom": 7.8, "centre_eV": -2.18, "lower_mark_eV": -3.7, "upper_mark_eV": -0.8}, "Ge 4s": {"electrons_per_atom": 1.4, "centre_eV": -9.08, "lower_mark_eV": -10.2, "upper_mark_eV": -5.3}, "Ge 4p": {"electrons_per_atom": 3.1, "centre_eV": -3.11, "lower_mark_eV": -5.7, "upper_mark_eV": -1.1}}, "states_at_the_fermi_level_per_eV_per_atom": 0.51, "mean_states_per_eV_per_atom_in_ranges_from_the_fermi_level": {"−1.5 to 0 eV": 0.88, "−0.3 to 0 eV": 0.55, "0 to 0.3 eV": 0.63, "0 to 1.5 eV": 0.7}, "shares_at_the_fermi_level_percent": {"Fe 3d": 40, "Co 3d": 25, "La 5d": 15, "Ge 4p": 10, "La 4f": 2, "Ge 4s": 2, "the rest": 6}, "states_at_the_fermi_level_per_eV_per_atom_of_its_element": {"La 5d": 0.39, "La 4f": 0.051, "Fe 3d": 1.02, "Co 3d": 0.65, "Ge 4s": 0.022, "Ge 4p": 0.13}}, "structure": {"cell": {"a": 4.151, "c": 10.388}, "sites": [["La", "2a", 0, 0, 0], ["Fe", "2c", 0, 0.5, 0.25], ["Co", "2d", 0, 0.5, 0.75], ["Ge", "4e", 0, 0, 0.3682]], "relaxed_in": "r²SCAN", "starting_structure": "a calculated one from the Alexandria database"}, "ground_state": {"method": "r²SCAN", "program": "our DFT code", "energy_above_hull_meV_per_atom": 79, "magnetic_order": "antiferromagnetic"}, "notes_on_the_results": {"notes": ["Within 1.5 eV of the Fermi level the density of states, per eV and atom and averaged over about 0.1 eV, is highest (1.36) at −1.05 eV. It stays above half of that from −2.12 to −0.58 eV, which reaches beyond those 1.5 eV. Within 1.5 eV of the Fermi level it is lowest (0.48) at −0.05 eV.", "The remaining notes are on the crystal's structure and ground state.", "In its magnetic order, a distortion strains the crystal by up to 0.8%, which is averaged out in the structure that is given."]}, "run_times": {"this_property": ["Our DFT code, r²SCAN single point with density of states (10 atoms, 294 k-points, 1,859-point k-mesh for the density of states, spin-polarised): 86 s on 16 vCPUs (AMD EPYC)."]}}